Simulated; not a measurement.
{"formula": "HfO2", "space_group": "P2_1/c", "property": "a dopant's or impurity's charge states, levels and formation energy", "of": {"defect": "interstitial Ta"}, "series": ["Guests between the atoms in HfO2 (P2_1/c)", "Ta between the atoms in different crystals"], "results": {"r²SCAN": {"method": {"name": "r²SCAN supercell at one k-point, searched from several starting structures in PBEsol, with more supplied afterwards, corrected for its size, and set against HSE06's band edges, with the energies of the states that are stable or nearly so from a larger supercell of 144 atoms", "program": "VASP 6.6.1 for the supercells and the alignment of the band edges, and our DFT code for the host's permittivities, gap in HSE06 and competing phases, with our own scripts for the search, the relaxations and the size correction", "known_error": "As it's run here, against 10 measured levels of interstitials (all in Si or Ge), this method was 0.08 eV off on average, or 7% of the gap (18% at worst), where guessing mid-gap is 27% off. Any that it didn't find in the gap (2) count as at its edge. That passed our mark. As it's run here, against 33 measured levels of 4d and 5d metals on a site (21 in Si or Ge), this method was 0.18 eV off on average, or 14% of the gap (35% at worst), and mostly too high, where guessing mid-gap is 26% off. Any that it didn't find in the gap (5) count as at its edge. That passed our mark. The tests of the method as it's run here weren't blind: the calculation, and our rules for which values count, were refined after results on those cases had been seen, though nothing was fitted to them. Formation energies were checked only for 8 interstitial 3d metals in Si, and were 0.43 eV (16%) from measured ones on average, and mostly too low.", "formation_energies": "They are VASP's, all lowered by 0.15 eV, which is our DFT code's difference from it on single points at a charge of +4, each with its own elements. That is because VASP's PAW files here are lighter. At a charge of −3 the shifted energy still lies about 0.20 eV below our DFT code's."}, "values": {"host_band_gap_in_HSE06_eV": 5.68, "stable_charges": [5, 4, 3, 2, 1, 0, -1, -3], "further_charges_may_be_stable": true, "transition_levels": [{"charges": "+5/+4", "above_valence_band_eV": 2.47, "below_conduction_band_eV": 3.21}, {"charges": "+4/+3", "above_valence_band_eV": 2.98, "below_conduction_band_eV": 2.71}, {"charges": "+3/+2", "above_valence_band_eV": 3.25, "below_conduction_band_eV": 2.44}, {"charges": "+2/+1", "above_valence_band_eV": 4.0, "below_conduction_band_eV": 1.69}, {"charges": "+1/0", "above_valence_band_eV": 4.52, "below_conduction_band_eV": 1.16}, {"charges": "0/-1", "above_valence_band_eV": 4.91, "below_conduction_band_eV": 0.77}, {"charges": "-1/-3", "above_valence_band_eV": 5.48, "below_conduction_band_eV": 0.21}], "formation_energy_with_fermi_level_at_valence_band_top_eV": {"+5": -10.75, "+4": -8.27, "+3": -5.3, "+2": -2.05, "+1": 1.95, "0": 6.47, "-1": 11.38, "-2": 16.95, "-3": 22.34}, "formation_energy_with_fermi_level_in_mid_gap_eV": 3.09, "growth_for_these_energies": {"favours_the_defect": "most", "chemical_potentials_from_elements_at_0_K_eV": {"Ta": 0.0}, "in_equilibrium_with": ["elemental Ta"]}, "unpaired_electrons": {"+5": 0, "+4": 1, "+3": null, "+2": 1, "+1": 0, "0": 1, "-1": 0, "-3": 0}, "capture_of_a_carrier": {"charge_before": 3, "captures": "hole", "zero_phonon_line_eV": 2.98, "relaxation_energy_eV": 1.04, "mean_phonon_energy_meV": 59, "huang_rhys_factor": 17.7, "classical_barrier_to_nonradiative_capture_eV": 0.9, "emission_peak_if_radiative_eV": 1.93, "emission_width_at_300_K_eV": 0.65}}, "bader_charges": {"method": "Bader's partition of r²SCAN's density in our DFT code, on VASP's structures and spins, in units of e. They are usually much smaller than formal charges.", "by_the_cell's_charge": {"+5": {"guest": 3.04, "nearest_neighbours": [{"element": "O", "count": 5, "mean_charge": -1.3, "in_the_perfect_crystal": -1.36}]}, "+4": {"guest": 2.54, "nearest_neighbours": [{"element": "O", "count": 7, "mean_charge": -1.33, "in_the_perfect_crystal": -1.36}]}, "+3": {"guest": 2.18, "nearest_neighbours": [{"element": "O", "count": 7, "mean_charge": -1.35, "in_the_perfect_crystal": -1.36}]}, "+2": {"guest": 1.87, "nearest_neighbours": [{"element": "Hf", "count": 1, "mean_charge": 2.44, "in_the_perfect_crystal": 2.73}, {"element": "O", "count": 7, "mean_charge": -1.35, "in_the_perfect_crystal": -1.36}]}, "+1": {"guest": 1.57, "nearest_neighbours": [{"element": "Hf", "count": 1, "mean_charge": 2.42, "in_the_perfect_crystal": 2.73}, {"element": "O", "count": 7, "mean_charge": -1.36, "in_the_perfect_crystal": -1.36}]}, "0": {"guest": 1.26, "nearest_neighbours": [{"element": "O", "count": 6, "mean_charge": -1.36, "in_the_perfect_crystal": -1.36}]}, "−1": {"guest": 1.1, "nearest_neighbours": [{"element": "O", "count": 6, "mean_charge": -1.37, "in_the_perfect_crystal": -1.36}]}, "−3": {"guest": 0.56, "nearest_neighbours": [{"element": "Hf", "count": 2, "mean_charge": 2.29, "in_the_perfect_crystal": 2.73}, {"element": "O", "count": 5, "mean_charge": -1.38, "in_the_perfect_crystal": -1.35}]}}}, "second_code": {"method": "Our DFT code repeated the stable states in r²SCAN as single points on VASP's structures and spins, with its own PAW files and its own energies of the elements. It then searched each for a lower electronic state, with the spin free and the atoms held. The structures, the band edges, any change in a larger supercell and any hydrogen-like estimate are taken from the first calculation, so those aren't checked.", "levels_above_valence_band": {"(+5/+4)": {"VASP_eV": 2.47, "dft_eV": 2.52, "difference_as_percent_of_the_gap": 0.9}, "(+4/+3)": {"VASP_eV": 2.98, "dft_eV": 3.05, "difference_as_percent_of_the_gap": 1.3}, "(+3/+2)": {"VASP_eV": 3.25, "dft_eV": 3.3, "difference_as_percent_of_the_gap": 1.0}, "(+2/+1)": {"VASP_eV": 4.0, "dft_eV": 4.03, "difference_as_percent_of_the_gap": 0.5}, "(+1/0)": {"VASP_eV": 4.52, "dft_eV": 4.5, "difference_as_percent_of_the_gap": -0.3}, "(0/−1)": {"VASP_eV": 4.91, "dft_eV": 4.93, "difference_as_percent_of_the_gap": 0.3}, "(−1/−3)": {"VASP_eV": 5.48, "dft_eV": 5.5, "difference_as_percent_of_the_gap": 0.4}}, "formation_energy_from_the_elements_in_mid_gap": {"VASP_eV": 3.25, "dft_eV": 3.09, "difference_as_percent": -4.7}, "search_by_charge": {"+5": "It found no state more than 0.05 eV lower.", "+4": "It found no state more than 0.05 eV lower.", "+3": "It found no state more than 0.05 eV lower.", "+2": "It found no state more than 0.05 eV lower.", "+1": "It found no state more than 0.05 eV lower.", "0": "It found no state more than 0.05 eV lower.", "−1": "It found no state more than 0.05 eV lower.", "−3": "It found no state more than 0.05 eV lower."}}, "g0w0": {"method": "Our DFT code ran G₀W₀ from r²SCAN, without spin–orbit coupling, on the host's own cell, with a k-mesh of 3×3×3, and on the defect's closed shells, with the supercell's 72 sites and one k-point. A closed shell's quasiparticle gives the level with the atoms held, and our own code corrects that for the cell's size, taking its charge as a point. VASP's energy of the relaxation that follows is added where an electron leaves, and subtracted where one arrives. A level that takes several electrons at once is the mean of its steps. These levels weren't converged in the cell's size or checked against measurements, and a d or f level can depend strongly on the functional from which G₀W₀ starts.", "host's_gap_eV": 6.11, "levels": {"(+5/+4)": {"r²SCAN's_level_as_percent_of_HSE06's_gap": 44, "G₀W₀'s_level_above_its_valence_band_eV": 2.71, "as_percent_of_its_gap": 44, "steps": [{"from_charge": 5, "to_charge": 4, "G₀W₀'s_level_with_the_atoms_held_eV": 4.07, "r²SCAN's_relaxation_energy_in_the_first_supercell_eV": 1.0, "change_in_a_larger_supercell_eV": -0.36, "doubt": "The guest has a host atom's site at a charge of +5 but not at +4, so this relaxation energy includes that rearrangement."}]}, "(+2/+1)": {"r²SCAN's_level_as_percent_of_HSE06's_gap": 70, "G₀W₀'s_level_above_its_valence_band_eV": 4.18, "as_percent_of_its_gap": 69, "steps": [{"from_charge": 1, "to_charge": 2, "G₀W₀'s_level_with_the_atoms_held_eV": 3.41, "r²SCAN's_relaxation_energy_in_the_first_supercell_eV": 0.78, "change_in_a_larger_supercell_eV": -0.01}]}, "(+1/0)": {"r²SCAN's_level_as_percent_of_HSE06's_gap": 80, "G₀W₀'s_level_above_its_valence_band_eV": 4.81, "as_percent_of_its_gap": 79, "steps": [{"from_charge": 1, "to_charge": 0, "G₀W₀'s_level_with_the_atoms_held_eV": 5.94, "r²SCAN's_relaxation_energy_in_the_first_supercell_eV": 1.14, "change_in_a_larger_supercell_eV": 0.02}]}, "(0/−1)": {"r²SCAN's_level_as_percent_of_HSE06's_gap": 86, "G₀W₀'s_level_above_its_valence_band_eV": 5.17, "as_percent_of_its_gap": 85, "steps": [{"from_charge": -1, "to_charge": 0, "G₀W₀'s_level_with_the_atoms_held_eV": 4.53, "r²SCAN's_relaxation_energy_in_the_first_supercell_eV": 0.61, "change_in_a_larger_supercell_eV": 0.03}]}}}}, "HSE06": {"method": {"name": "HSE06 supercell at one k-point, with the atoms relaxed from where r²SCAN left them after a search in PBEsol, and from the structures that were supplied afterwards, and corrected for its size, with r²SCAN's changes of energy in a larger supercell of 144 atoms", "program": "Our DFT code, after the semilocal runs in VASP 6.6.1, with our own scripts for the search, the relaxations and the size correction", "known_error": "As it's run here, against 9 measured levels of interstitials (all in Si or Ge), this method was 0.13 eV off on average, or 12% of the gap (28% at worst), where guessing mid-gap is 26% off. Any that it didn't find in the gap (2) count as at its edge. That missed our pass mark, since it lacked over a fifth of the levels. It gave no value for 1 more. As it's run here, against 33 measured levels of 4d and 5d metals on a site (21 in Si or Ge), this method was 0.12 eV off on average, or 10% of the gap (32% at worst), and mostly too high, where guessing mid-gap is 26% off. Any that it didn't find in the gap (6) count as at its edge. That passed our mark. The tests of the method as it's run here weren't blind: the calculation, and our rules for which values count, were refined after results on those cases had been seen, though nothing was fitted to them."}, "values": {"host_band_gap_eV": 5.72, "stable_charges": [5, 4, 3, 2, 1, 0, -1, -3], "further_charges_may_be_stable": true, "transition_levels": [{"charges": "+5/+4", "above_valence_band_eV": 2.56, "below_conduction_band_eV": 3.16}, {"charges": "+4/+3", "above_valence_band_eV": 3.07, "below_conduction_band_eV": 2.65}, {"charges": "+3/+2", "above_valence_band_eV": 3.36, "below_conduction_band_eV": 2.36}, {"charges": "+2/+1", "above_valence_band_eV": 4.12, "below_conduction_band_eV": 1.6}, {"charges": "+1/0", "above_valence_band_eV": 4.64, "below_conduction_band_eV": 1.09}, {"charges": "0/-1", "above_valence_band_eV": 5.03, "below_conduction_band_eV": 0.69}, {"charges": "-1/-3", "above_valence_band_eV": 5.6, "below_conduction_band_eV": 0.12}]}}, "DD-RSH-CAM": {"method": {"name": "DD-RSH-CAM supercell at one k-point, with the atoms relaxed from where r²SCAN left them after a search in PBEsol, and also from where the other hybrid did, and from the structures that were supplied afterwards, and corrected for its size, with r²SCAN's changes of energy in a larger supercell of 144 atoms", "program": "Our DFT code, after the semilocal runs in VASP 6.6.1, with our own scripts for the search, the relaxations and the size correction", "known_error": "As it's run here, against 9 measured levels of interstitials (all in Si or Ge), this method was 0.23 eV off on average, or 20% of the gap (54% at worst), and mostly too high, where guessing mid-gap is 26% off. Any that it didn't find in the gap (2) count as at its edge. That missed our pass mark, since it lacked over a fifth of the levels. It gave no value for 1 more. As it's run here, against 31 measured levels of 4d and 5d metals on a site (21 in Si or Ge), this method was 0.17 eV off on average, or 13% of the gap (32% at worst), and mostly too high, where guessing mid-gap is 25% off. Any that it didn't find in the gap (6) count as at its edge. That passed our mark. It gave no value for 2 more. The tests of the method as it's run here weren't blind: the calculation, and our rules for which values count, were refined after results on those cases had been seen, though nothing was fitted to them."}, "values": {"host_band_gap_eV": 6.84, "stable_charges": [5, 4, 3, 2, 1, 0, -1, -3], "further_charges_may_be_stable": true, "transition_levels": [{"charges": "+5/+4", "above_valence_band_eV": 3.14, "below_conduction_band_eV": 3.7}, {"charges": "+4/+3", "above_valence_band_eV": 3.77, "below_conduction_band_eV": 3.07}, {"charges": "+3/+2", "above_valence_band_eV": 4.11, "below_conduction_band_eV": 2.73}, {"charges": "+2/+1", "above_valence_band_eV": 4.9, "below_conduction_band_eV": 1.95}, {"charges": "+1/0", "above_valence_band_eV": 5.44, "below_conduction_band_eV": 1.4}, {"charges": "0/-1", "above_valence_band_eV": 5.82, "below_conduction_band_eV": 1.03}, {"charges": "-1/-3", "above_valence_band_eV": 6.35, "below_conduction_band_eV": 0.49}], "capture_of_a_carrier": {"charge_before": 5, "captures": "electron", "zero_phonon_line_eV": 3.7, "relaxation_energy_eV": 1.6, "mean_phonon_energy_meV": null, "huang_rhys_factor": null, "classical_barrier_to_nonradiative_capture_eV": null, "emission_peak_if_radiative_eV": 2.09, "emission_width_at_300_K_eV": null}}}}, "formation_energy_from_the_elements_in_mid_gap": {"about": "The guest comes from its element at 0 K, and any atom that it replaces returns to its own, so no compound limits their chemical potentials. The Fermi level is in the middle of HSE06's gap, and each method has its own lowest charge there. The elements have r²SCAN's structures and magnetic orders in each method, but for weak moments and moves worth under 0.05 eV, and any change that r²SCAN found in a larger supercell is added in each. Unless it's noted otherwise, the r²SCAN and rev-vdW-DF2 values are VASP's, shifted by our DFT code's difference from it on single points in r²SCAN. The HSE06 value comes from the same code and supercells as its levels, with no dispersion forces. The rev-vdW-DF2 value comes from single points in VASP on r²SCAN's structures and spins, at each charge within 0.5 eV of the lowest in r²SCAN. HSE06's and rev-vdW-DF2's formation energies haven't been checked against measurements. HSE06's value rests on elemental Ta, and a hybrid is poorly suited to a metal with partly filled d bands.", "r²SCAN": {"program": "VASP, shifted towards our DFT code", "charge": 4, "energy_eV": 3.09}, "HSE06": {"program": "our DFT code", "charge": 4, "energy_eV": 3.07, "by_charge_with_fermi_level_at_valence_band_top_eV": {"+5": -10.94, "+4": -8.38, "+3": -5.31, "+2": -1.95, "+1": 2.18, "0": 6.82, "−1": 11.85, "−3": 23.05}}, "rev-vdW-DF2": {"program": "VASP, shifted towards our DFT code", "charge": 4, "energy_eV": 3.43}, "agreement": {"on_the_sign": "they agree", "spread_eV": 0.36, "spread_as_percent_of_the_mean_size": 11}}, "explaining_quantities": {"about": "These are for the first supercell, and the charges that came out stable, except those whose energy is only an estimate. Each functional relaxes from the last one's structure, and stops once it's predicted to gain under 8 meV more (16 in r²SCAN, after its first step), so distances may be a few hundredths of an Å off its own minimum, or still the last one's. One k-point can split bonds that should be equal, by as much as 6% for a soft centre in a narrow gap, and so a splitting of that size doesn't show a real distortion. A guest's move off its site may be false too. Orbitals are Kohn–Sham ones at the supercell's one k-point, which misses the band edges, and count from that functional's own valence-band top with no correction for the cell's charge, so they aren't transition levels. The nearest atoms needn't all be bonded.", "host_band_edges_on_r²SCAN's_structure_with_the_mean_potentials_aligned": {"r²SCAN": {"valence_band_top_eV": 0.0, "conduction_band_bottom_eV": 4.55}, "HSE06": {"valence_band_top_eV": -0.7, "conduction_band_bottom_eV": 4.98}}, "host_static_permittivity_in_r²SCAN_principal_values": [14.6, 18.2, 20.1], "r²SCAN": {"moments_and_shares": "within VASP's atomic spheres", "by_charge": {"+5": {"nearest_atoms_Å": {"O": [1.9, 1.91, 1.99, 2.05, 2.11, 2.37]}, "largest_move_of_a_host_atom_Å": 3.05, "the_cell's_moment_μB": 0, "highest_filled_orbital": {"eV": -0.17, "percent_on_the_guest": 0}, "lowest_empty_orbital": {"eV": 3.55, "percent_on_the_guest": 4}}, "+4": {"nearest_atoms_Å": {"O": [1.97, 2.0, 2.02, 2.05, 2.1, 2.24, 2.35]}, "largest_move_of_a_host_atom_Å": 0.52, "the_cell's_moment_μB": 1, "moment_on_the_guest_μB": 0.49, "highest_filled_orbital": {"eV": 1.93, "percent_on_the_guest": 47}, "lowest_empty_orbital": {"eV": 3.22, "percent_on_the_guest": 46}}, "+3": {"is_settled": false, "nearest_atoms_Å": {"O": [2.02, 2.04, 2.09, 2.11, 2.18, 2.23, 2.37]}, "largest_move_of_a_host_atom_Å": 0.49, "the_cell's_moment_μB": 2, "moment_on_the_guest_μB": 0.94, "highest_filled_orbital": {"eV": 2.45, "percent_on_the_guest": 49}, "lowest_empty_orbital": {"eV": 3.26, "percent_on_the_guest": 44}}, "+2": {"nearest_atoms_Å": {"O": [2.09, 2.11, 2.12, 2.12, 2.2, 2.24, 2.4], "Hf": [2.52]}, "largest_move_of_a_host_atom_Å": 0.49, "the_cell's_moment_μB": 1, "moment_on_the_guest_μB": 0.45, "highest_filled_orbital": {"eV": 2.64, "percent_on_the_guest": 47}, "lowest_empty_orbital": {"eV": 3.93, "percent_on_the_guest": 39}}, "+1": {"nearest_atoms_Å": {"O": [2.09, 2.12, 2.18, 2.2, 2.23, 2.31, 2.37], "Hf": [2.54]}, "largest_move_of_a_host_atom_Å": 0.39, "the_cell's_moment_μB": 0, "highest_filled_orbital": {"eV": 3.15, "percent_on_the_guest": 46}, "lowest_empty_orbital": {"eV": 4.75, "percent_on_the_guest": 22}}, "0": {"nearest_atoms_Å": {"O": [2.08, 2.14, 2.16, 2.19, 2.24, 2.37], "Hf": [2.59]}, "largest_move_of_a_host_atom_Å": 0.39, "the_cell's_moment_μB": 1, "moment_on_the_guest_μB": 0.31, "highest_filled_orbital": {"eV": 3.49, "percent_on_the_guest": 34}, "lowest_empty_orbital": {"eV": 4.33, "percent_on_the_guest": 25}}, "-1": {"nearest_atoms_Å": {"O": [2.1, 2.16, 2.17, 2.2, 2.27, 2.36], "Hf": [2.59, 2.62]}, "largest_move_of_a_host_atom_Å": 0.36, "the_cell's_moment_μB": 0, "highest_filled_orbital": {"eV": 3.77, "percent_on_the_guest": 30}, "lowest_empty_orbital": {"eV": 4.79, "percent_on_the_guest": 2}}, "-3": {"nearest_atoms_Å": {"O": [2.17, 2.18, 2.21, 2.23, 2.27], "Hf": [2.57, 2.58]}, "largest_move_of_a_host_atom_Å": 0.49, "the_cell's_moment_μB": 0, "highest_filled_orbital": {"eV": 3.83, "percent_on_the_guest": 31}, "lowest_empty_orbital": {"eV": 4.82, "percent_on_the_guest": 2}}}}, "HSE06": {"moments_and_shares": "Hirshfeld's and Voronoi's, in our DFT code", "by_charge": {"+5": {"nearest_atoms_Å": {"O": [1.88, 1.89, 1.97, 2.03, 2.1]}, "largest_move_of_a_host_atom_Å": 3.05, "the_cell's_moment_μB": 0, "highest_filled_orbital": {"eV": -0.16, "percent_on_the_guest": 0}, "lowest_empty_orbital": {"eV": 4.7, "percent_on_the_guest": 3}}, "+4": {"nearest_atoms_Å": {"O": [1.95, 1.98, 2.01, 2.04, 2.1, 2.23, 2.34]}, "largest_move_of_a_host_atom_Å": 0.53, "the_cell's_moment_μB": 1, "moment_on_the_guest_μB": 0.49, "highest_filled_orbital": {"eV": 2.35, "percent_on_the_guest": 40}, "lowest_empty_orbital": {"eV": 4.37, "percent_on_the_guest": 34}}, "+3": {"nearest_atoms_Å": {"O": [2.04, 2.06, 2.06, 2.06, 2.1, 2.23, 2.36], "Hf": [2.51]}, "largest_move_of_a_host_atom_Å": 0.56, "the_cell's_moment_μB": 0, "highest_filled_orbital": {"eV": 2.95, "percent_on_the_guest": 39}, "lowest_empty_orbital": {"eV": 4.62, "percent_on_the_guest": 36}}, "+2": {"nearest_atoms_Å": {"O": [2.08, 2.1, 2.11, 2.11, 2.2, 2.23, 2.39], "Hf": [2.53]}, "largest_move_of_a_host_atom_Å": 0.49, "the_cell's_moment_μB": 1, "moment_on_the_guest_μB": 0.49, "highest_filled_orbital": {"eV": 3.15, "percent_on_the_guest": 39}, "lowest_empty_orbital": {"eV": 5.09, "percent_on_the_guest": 30}}, "+1": {"nearest_atoms_Å": {"O": [2.08, 2.11, 2.17, 2.2, 2.22, 2.32, 2.37], "Hf": [2.56]}, "largest_move_of_a_host_atom_Å": 0.38, "the_cell's_moment_μB": 0, "highest_filled_orbital": {"eV": 3.68, "percent_on_the_guest": 39}, "lowest_empty_orbital": {"eV": 5.89, "percent_on_the_guest": 17}}, "0": {"nearest_atoms_Å": {"O": [2.07, 2.13, 2.14, 2.18, 2.22, 2.36]}, "largest_move_of_a_host_atom_Å": 0.39, "the_cell's_moment_μB": 1, "moment_on_the_guest_μB": 0.37, "highest_filled_orbital": {"eV": 4.03, "percent_on_the_guest": 30}, "lowest_empty_orbital": {"eV": 5.46, "percent_on_the_guest": 20}}, "-1": {"nearest_atoms_Å": {"O": [2.09, 2.15, 2.16, 2.2, 2.26, 2.35], "Hf": [2.6]}, "largest_move_of_a_host_atom_Å": 0.37, "the_cell's_moment_μB": 0, "highest_filled_orbital": {"eV": 4.33, "percent_on_the_guest": 26}, "lowest_empty_orbital": {"eV": 5.95, "percent_on_the_guest": 2}}, "-3": {"nearest_atoms_Å": {"O": [2.16, 2.18, 2.21, 2.22, 2.26], "Hf": [2.57, 2.58]}, "largest_move_of_a_host_atom_Å": 0.48, "the_cell's_moment_μB": 0, "highest_filled_orbital": {"eV": 4.35, "percent_on_the_guest": 28}, "lowest_empty_orbital": {"eV": 5.96, "percent_on_the_guest": 3}}}}, "DD-RSH-CAM": {"moments_and_shares": "Hirshfeld's and Voronoi's, in our DFT code", "by_charge": {"+5": {"nearest_atoms_Å": {"O": [1.88, 1.88, 1.96, 2.03, 2.09]}, "largest_move_of_a_host_atom_Å": 3.04, "the_cell's_moment_μB": 0, "highest_filled_orbital": {"eV": -0.15, "percent_on_the_guest": 0}, "lowest_empty_orbital": {"eV": 5.79, "percent_on_the_guest": 3}}, "+4": {"nearest_atoms_Å": {"O": [1.94, 1.98, 2.01, 2.04, 2.1, 2.21, 2.32]}, "largest_move_of_a_host_atom_Å": 0.54, "the_cell's_moment_μB": 1, "moment_on_the_guest_μB": 0.51, "highest_filled_orbital": {"eV": 2.58, "percent_on_the_guest": 41}, "lowest_empty_orbital": {"eV": 5.49, "percent_on_the_guest": 33}}, "+3": {"nearest_atoms_Å": {"O": [2.01, 2.02, 2.09, 2.09, 2.19, 2.2, 2.34]}, "largest_move_of_a_host_atom_Å": 0.5, "the_cell's_moment_μB": 2, "moment_on_the_guest_μB": 1.01, "highest_filled_orbital": {"eV": 3.17, "percent_on_the_guest": 42}, "lowest_empty_orbital": {"eV": 5.56, "percent_on_the_guest": 32}}, "+2": {"nearest_atoms_Å": {"O": [2.08, 2.09, 2.11, 2.12, 2.2, 2.22, 2.38], "Hf": [2.53]}, "largest_move_of_a_host_atom_Å": 0.5, "the_cell's_moment_μB": 1, "moment_on_the_guest_μB": 0.51, "highest_filled_orbital": {"eV": 3.5, "percent_on_the_guest": 40}, "lowest_empty_orbital": {"eV": 6.2, "percent_on_the_guest": 29}}, "+1": {"nearest_atoms_Å": {"O": [2.07, 2.1, 2.17, 2.19, 2.21, 2.32, 2.35], "Hf": [2.55]}, "largest_move_of_a_host_atom_Å": 0.39, "the_cell's_moment_μB": 0, "highest_filled_orbital": {"eV": 4.07, "percent_on_the_guest": 40}, "lowest_empty_orbital": {"eV": 7.02, "percent_on_the_guest": 14}}, "0": {"nearest_atoms_Å": {"O": [2.06, 2.12, 2.14, 2.18, 2.22, 2.36]}, "largest_move_of_a_host_atom_Å": 0.4, "the_cell's_moment_μB": 1, "moment_on_the_guest_μB": 0.37, "highest_filled_orbital": {"eV": 4.44, "percent_on_the_guest": 30}, "lowest_empty_orbital": {"eV": 6.57, "percent_on_the_guest": 20}}, "-1": {"nearest_atoms_Å": {"O": [2.08, 2.14, 2.16, 2.19, 2.26, 2.35], "Hf": [2.58]}, "largest_move_of_a_host_atom_Å": 0.38, "the_cell's_moment_μB": 0, "highest_filled_orbital": {"eV": 4.79, "percent_on_the_guest": 27}, "lowest_empty_orbital": {"eV": 7.07, "percent_on_the_guest": 2}}, "-3": {"nearest_atoms_Å": {"O": [2.15, 2.18, 2.2, 2.22, 2.27], "Hf": [2.57, 2.57]}, "largest_move_of_a_host_atom_Å": 0.47, "the_cell's_moment_μB": 0, "highest_filled_orbital": {"eV": 4.78, "percent_on_the_guest": 28}, "lowest_empty_orbital": {"eV": 7.05, "percent_on_the_guest": 3}}}}}, "structure": {"host": {"relaxed_in": "r²SCAN", "relaxed_by": "our DFT code", "cell": {"a": 5.113, "b": 5.182, "c": 5.295, "beta": 99.47}, "sites": [["Hf", "4e", 0.2237, 0.0419, 0.2917], ["O", "4e", 0.052, 0.7423, 0.5215], ["O", "4e", 0.4299, 0.1661, 0.6561]], "starting_structure": "a measured one from the Crystallography Open Database"}, "defect_in_r²SCAN": {"supercell_vectors_Å": [[5.978, -5.182, -5.23], [5.978, 5.182, -5.23], [3.385, 0.0, 10.441]], "the_16_nearest_atoms_from_the_guest_by_charge_Å": {"+5": [["O", 1.54, 1.08, 0.24], ["O", 0.99, -1.45, -0.74], ["O", 0.49, -0.61, 1.83], ["O", -0.86, 1.31, -1.32], ["O", -1.83, -0.88, 0.6], ["O", -1.25, 1.62, 1.2], ["O", -1.3, -1.08, -1.83], ["Hf", -2.92, 0.02, -1.23], ["Hf", 2.36, 0.41, 2.17], ["Hf", 0.35, -2.17, -2.68], ["Hf", -0.52, -2.22, 2.68], ["Hf", -2.77, 0.48, 2.19], ["Hf", -2.28, -2.75, -0.44], ["Hf", -2.24, 2.79, -0.4], ["O", 1.18, 1.95, 2.81], ["O", 2.01, 1.93, -2.33]], "+4": [["O", 1.21, 1.46, -0.51], ["O", 0.73, -1.13, -1.48], ["O", -1.56, 1.16, 0.54], ["O", 0.24, -1.77, 1.0], ["O", 0.7, 0.61, 1.88], ["O", -0.96, 0.88, -1.82], ["O", -1.95, -1.3, 0.16], ["Hf", -1.21, -0.42, 2.19], ["Hf", -0.61, -2.77, -0.85], ["Hf", -0.61, 2.77, -0.82], ["Hf", 2.64, 0.0, -1.38], ["Hf", -2.88, 0.01, -1.26], ["Hf", 1.97, 2.26, 1.41], ["O", 3.0, -1.41, 0.14], ["O", -1.62, -1.61, -2.44], ["Hf", -0.13, -0.43, -3.43]], "+3, not settled": [["O", 0.7, 1.19, -1.47], ["O", 1.17, -1.6, -0.5], ["O", -1.6, -1.19, 0.62], ["O", 0.23, 1.79, 1.09], ["O", 0.64, -0.64, 1.99], ["O", -1.0, -0.9, -1.78], ["O", -1.97, 1.3, 0.24], ["Hf", -1.21, 0.42, 2.23], ["Hf", 2.51, 0.02, -1.22], ["Hf", -0.64, 2.76, -0.75], ["Hf", -0.63, -2.78, -0.72], ["Hf", -2.89, -0.02, -1.16], ["Hf", 1.91, -2.25, 1.48], ["O", -1.67, 1.6, -2.35], ["O", 3.02, 1.46, 0.23], ["Hf", -0.16, 0.45, -3.36]], "+2": [["O", 0.71, 1.24, -1.52], ["O", 1.19, -1.67, -0.51], ["O", 0.21, 1.8, 1.11], ["O", -1.64, -1.22, 0.59], ["O", 0.62, -0.67, 2.0], ["O", -0.99, -0.91, -1.79], ["O", -2.0, 1.29, 0.26], ["Hf", -1.21, 0.39, 2.17], ["Hf", 2.43, -0.01, -1.23], ["Hf", -0.62, 2.7, -0.75], ["Hf", -0.62, -2.78, -0.71], ["Hf", -2.88, -0.04, -1.16], ["Hf", 1.89, -2.26, 1.47], ["O", -1.7, 1.57, -2.36], ["O", 3.0, 1.44, 0.23], ["Hf", -0.17, 0.43, -3.36]], "+1": [["O", 0.8, 1.26, -1.46], ["O", -1.6, -1.21, 0.67], ["O", 1.29, -1.69, -0.48], ["O", 0.32, 1.82, 1.2], ["O", -0.93, -0.97, -1.78], ["O", 0.66, -0.68, 2.11], ["O", -1.92, 1.33, 0.39], ["Hf", -1.12, 0.42, 2.24], ["Hf", 2.48, 0.01, -1.1], ["Hf", -0.53, 2.7, -0.64], ["Hf", -0.53, -2.76, -0.61], ["Hf", -2.76, -0.04, -1.05], ["O", -1.62, 1.56, -2.27], ["Hf", -0.08, 0.44, -3.28], ["Hf", 1.95, -2.21, 1.53], ["O", 3.11, 1.47, 0.33]], "0": [["O", -0.61, -1.3, 1.5], ["O", 0.01, -1.81, -1.14], ["O", -1.12, 1.75, 0.56], ["O", 1.79, 1.11, -0.6], ["O", -0.44, 0.65, -2.1], ["O", 1.12, 0.95, 1.86], ["Hf", 1.39, -0.46, -2.14], ["Hf", -2.32, -0.04, 1.2], ["Hf", 0.86, -2.6, 0.66], ["Hf", 0.75, 2.7, 0.67], ["O", 2.55, -1.55, -0.45], ["Hf", 2.85, -0.09, 1.05], ["Hf", -1.75, 2.19, -1.47], ["O", -2.9, -1.51, -0.27], ["Hf", 0.28, -0.49, 3.32], ["O", 1.88, -1.59, 2.34]], "-1": [["O", -0.65, -1.33, 1.49], ["O", -1.16, 1.72, 0.6], ["O", 1.79, 1.06, -0.61], ["O", -0.01, -1.87, -1.17], ["O", -0.4, 0.64, -2.14], ["O", 1.12, 0.92, 1.87], ["Hf", 1.38, -0.51, -2.13], ["Hf", -2.35, -0.1, 1.16], ["Hf", 0.84, -2.61, 0.64], ["Hf", 0.73, 2.67, 0.67], ["Hf", 2.83, -0.15, 1.04], ["O", 2.57, -1.61, -0.45], ["Hf", -1.75, 2.08, -1.43], ["Hf", 0.25, -0.54, 3.31], ["O", -2.97, -1.59, -0.26], ["O", 1.86, -1.63, 2.35]], "-3": [["O", -0.61, -1.39, 1.55], ["O", -1.01, 1.81, 0.67], ["O", 0.23, -1.89, -1.13], ["O", -0.21, 0.76, -2.09], ["O", 1.92, 1.14, -0.42], ["Hf", -2.23, 0.01, 1.27], ["Hf", 1.57, -0.4, -2.01], ["Hf", 1.0, -2.52, 0.74], ["Hf", 0.91, 2.66, 0.85], ["Hf", -1.58, 2.15, -1.3], ["Hf", 0.42, -0.28, 3.06], ["O", 2.73, -1.45, -0.31], ["O", 1.67, 1.34, 2.35], ["O", -2.83, -1.54, -0.12], ["Hf", 3.0, 0.01, 1.21], ["O", -1.34, 0.65, 3.09]]}}}, "notes": {"on all the methods": ["Charges from +5 to −3 were calculated, in a supercell of 72 atoms whose images lie 9.5 Å apart. There, at one mean-value k-point, away from Γ, VASP relaxed 133 defect structures with PBEsol, and then, with r²SCAN, the best at each charge that the defect held. A relaxation stops, often at its first step in the second functional, once it is predicted to gain under 4 meV more in the first or 8 meV in the second (16 after its first step), and that gain is counted. One that runs out of steps may have up to 50 meV left. The size correction (after Kumagai and Oba) uses a static permittivity of 15 to 20 by axis. Of the structures in PBEsol, 84 began from random places, at charges of +5, +4, +3, +2, +1, 0 and −1. Where PBEsol left other forms near the best there, the lowest few were relaxed in r²SCAN too. Last, three in PBEsol began from the best structure of a nearby charge. That stage, with its finds carried to nearby charges, lowered the first supercell's own state by 0.10 eV at +1. Since the first supercell's size can decide between close structures, one more of them, at a charge of +5, was relaxed in r²SCAN in a larger one too. No clearly lower state came of that. After all that, three more structures were supplied, since other runs of ours suggested a lower state or a further stable charge. At −2 and −3 there were two from a separate search of ours for the same defect, in r²SCAN and HSE06, whose moves of the atoms were copied from a wider supercell. At +5 there was one that we had reached by relaxations, at this charge or others, from a structure that a separate search of ours by DFT had found for the same defect in another supercell. Each was relaxed in r²SCAN in the first supercell and, if it was sound there, in the larger one, which decides. That lowered r²SCAN's own state by 0.31 eV at +5. At −2 and −3 it gave the only state that the defect holds by itself in r²SCAN. This study's search in PBEsol hadn't reached −2 and −3. Each form that we had reached so was also tried in PBEsol at any nearby charge where it seemed promising, and only the best were supplied.", "But for what was supplied, only its likeliest places and some random ones were calculated, so a lower one may have been missed.", "A guest that takes a host atom's site, and leaves that atom between the others, can count as this defect too, but the search often misses such forms. The values aren't compared with those of the two as separate defects, which may cost less.", "At a charge of +5 it has in effect taken one Hf's site in the first supercell, so the atom without a site is the host's.", "Only the nearest neighbours are listed, so longer bonds may be left out.", "Every value leaves out spin–orbit coupling, which in r²SCAN hardly changes the host's gap. It is strong in the 5d shell of Ta, so any level or spin that involves that shell is less sure.", "The host was relaxed with its symmetry kept. On a coarser k-mesh that both codes took, VASP's gap with the supercell's PAW files differs from our DFT code's in HSE06 by −0.087 eV (−1.5%), and in DD-RSH-CAM by −0.165 eV (−2.4%). The conduction-band bottom is set by our DFT code's gap, so depths below it from VASP's cells would change by as much against VASP's own.", "DD-RSH-CAM's share of exact exchange comes from the electronic permittivity in r²SCAN, and wasn't made self-consistent. Fitted to the screening in the random-phase approximation on r²SCAN's bands, its inverse range is 1.51 Å⁻¹.", "The search can still miss a lower structure. In 91 settled defects of a random sample, twelve further random starting structures at each charge that they held lowered the least energy at some Fermi level by over 0.1 eV in 11, in r²SCAN's first supercell. The median of those falls was 0.4 eV (17% of the gap), and the largest 1.9 eV. Counting unstable charges too, 27 of 424 states fell by over 0.1 eV. This record's values include no such further random structures.", "At a charge of +1, the stage with random starts replaced the search's earlier state, for a gain of under 0.5 eV. That earlier state didn't go on to any larger supercell or hybrid, where it could be the lower. ", "To scale any error here, 0.1 eV is 1.8% of this crystal's gap in HSE06. The tests and other runs of ours that the methods' notes cite mostly used earlier builds of the programs."], "on r²SCAN": ["Aligned by the mean electrostatic potential, HSE06's valence-band top lies 0.70 eV below r²SCAN's, and its conduction-band bottom 0.43 eV above r²SCAN's, whose gap is 4.55 eV with the supercell's settings. Unless it is said below, a deep level stays put while those edges move, so its depth changes by that edge's shift.", "With r²SCAN, VASP also relaxed the states that are stable or nearly so in a larger supercell, of 144 atoms whose images lie 12.4 Å apart, and corrected them likewise. That changed their energies by +0.27 eV at +5, −0.09 eV at +4, −0.09 eV at +3, −0.05 eV at +2, −0.05 eV at +1, −0.04 eV at 0, −0.01 eV at −1, +0.07 eV at −2 and +0.11 eV at −3. The results include those changes, while the structures and the relaxation that follows a capture are the first cell's. Any other charge takes the change of the nearest one that was repeated. Counting from the valence-band top, the first cell alone gave (+5/+4) at 2.83 eV; (+4/+3) at 2.97 eV; (+3/+2) at 3.21 eV; (+2/+1) at 4.00 eV; (+1/0) at 4.51 eV; (0/−1) at 4.88 eV; (−1/−3) at 5.42 eV. A still larger cell might move (+5/+4) by up to as much again, either way.", "The level (−1/−3) takes more than one electron at once, but there the charge −2 lies 0.09 eV higher, so near that a negative U isn't shown.", "At a charge of +3, with two unpaired electrons and 56% of the atoms' spin on one Ta, it has 7 O at 2.02 to 2.37 Å. At a charge of +2, with one unpaired electron and 56% of the atoms' spin on one Ta, it has 7 O at 2.09 to 2.40 Å and 1 Hf at 2.52 Å. At a charge of +4, with one unpaired electron and 83% of the atoms' spin on one Ta and one Hf, it has 7 O at 1.97 to 2.35 Å. At a charge of +1, it has 7 O at 2.09 to 2.37 Å and 1 Hf at 2.54 Å. At a charge of +5, it has 5 O at 1.90 to 2.11 Å, and one Hf atom has moved 3.0 Å away from it.", "At a charge of +3 the defect can capture a hole from the valence-band top, which frees 2.98 eV. The atoms then move, by 2.6 amu^½ Å in mass-weighted distance, and give 1.04 eV to phonons, so the emission peaks at 1.93 eV. Of that relaxation, 0.38 eV is the correction for the cell's size, mostly for the ions' polarisation beyond it. The motion and its forces are only those within the cell. By the forces that set off that motion, the phonons' mean energy is 59 meV, and so the Huang–Rhys factor is 18. That makes the band 0.58 eV wide at half its height in the cold, and 0.65 eV at 300 K. The two states' parabolas cross 0.90 eV up, which is the classical barrier to capture without light. Any error in HSE06's gap passes into these energies. Stiff modes rule the phonons' mean energy, so the Huang–Rhys factor is a lower bound. This isn't the light of a transition within Ta's own d or f shells, which wasn't calculated. The hole is taken from its band's edge, though by this method it first traps itself in this crystal, by 0.40 eV, which would lower the zero-phonon line by as much. In our tests of an earlier version of this method in GaN, emission peaks were 0.15 to 0.9 eV too low, or 4 to 26% of its gap.", "Where Ta has a partly filled d or f shell, its levels are less sure, since r²SCAN misplaces such a shell. The spin isn't settled, since in the first supercell, with no unpaired electrons the charge of +3 lies only about 0.01 eV higher than with two. That near the conduction-band bottom, and at so high a charge, (−1/−3) may not lie in the gap at all, given the error of the correction for the cell's size. At a charge of +5 the correction for the cell's size is 3.1 eV. It takes the charge as a point, and hasn't been tested here at so high a charge, so what rests on that state is less sure than usual. The study stops at a charge of −3, though the defect may have room for more electrons. So a level may be missing, and the formation energy too high where the Fermi level is high.", "With the Fermi level less than 2.15 eV above the valence-band top its energy is below zero, so it would form until it had pushed the Fermi level back.", "The size correction reaches 3.1 eV in the first supercell, so the energy at a charge of +5, +4 and +3 is less sure. The level (−1/−3) lies inside r²SCAN's own conduction band, and would leave the gap if it moved with that edge to HSE06's. Its structure at a charge of 0, −1 and −3 isn't described here, and may differ by bonds that are broken or made. HSE06 often makes so wide a gap too narrow, by a few tenths of an eV or, in the widest, by over 2 eV, so levels may lie further from one edge or both than is given, and one just inside the true gap may be missed. The edges' error also passes into the formation energies of charged states, and of those with a shallow or localised carrier.", "The chemical potentials rest on energies at 0 K in r²SCAN, by our DFT code, of the elements, the host and any competing phases, each relaxed within its symmetry and searched for lower magnetic states in small cells. Those phases were picked from lists of known and predicted crystals by earlier calculations and learned potentials' estimates, so one may have been missed. Unmeasured cells that seem to be only the host with a little of the guest weren't counted."], "on HSE06": ["Our DFT code then relaxed the perfect cell and twelve of the defect's structures in HSE06, on the same lattice. The perfect cell's atoms hardly moved. The valence-band top and the gap of 5.72 eV are HSE06's by our DFT code for the crystal's own cell, whose atoms were relaxed likewise, but on a k-mesh and with its symmetry kept. That widened the gap by 0.04 eV.", "At each structure's end our DFT code searched for a lower electronic state, with the net spin free. The atoms were held in that search, so it can miss a state that is lower only once they have moved. For the states that count it found none more than 0.03 eV lower.", "Last, this hybrid relaxed the defect straight from each supplied structure. At +5, −2 and −3 that gave the state that counts, whose gain on relaxing is from there.", "With r²SCAN, VASP also relaxed the states that are stable or nearly so in a larger supercell, of 144 atoms whose images lie 12.4 Å apart, and corrected them likewise. That changed their energies by +0.27 eV at +5, −0.09 eV at +4, −0.09 eV at +3, −0.05 eV at +2, −0.05 eV at +1, −0.04 eV at 0, −0.01 eV at −1, +0.07 eV at −2 and +0.11 eV at −3. HSE06 wasn't run in that cell, and its energies at those charges are given the same changes. A still larger cell might move a level by up to as much again, either way. Any other charge takes the change of the nearest one that was repeated.", "It takes more than one electron at once (negative U), and there the charge −2 lies 0.10 eV higher.", "Counting from the valence-band top, the study from r²SCAN's energies, in HSE06's gap of 5.68 eV on r²SCAN's structure, has (+5/+4) at 2.47 eV; (+4/+3) at 2.98 eV; (+3/+2) at 3.25 eV; (+2/+1) at 4.00 eV; (+1/0) at 4.52 eV; (0/−1) at 4.91 eV; (−1/−3) at 5.48 eV.", "At a charge of +3, it has 7 O at 2.04 to 2.36 Å. At a charge of +4, with one unpaired electron and 70% of the atoms' spin on one Ta and one Hf, it has 7 O at 1.95 to 2.34 Å. At a charge of +2, with one unpaired electron and 50% of the atoms' spin on one Ta, it has 7 O at 2.08 to 2.39 Å. At a charge of +5, it has 5 O at 1.88 to 2.10 Å, and one Hf atom has moved 3.0 Å away from it. At a charge of +1, it has 7 O at 2.08 to 2.37 Å.", "The defect's own relaxation in HSE06 gained 0.02 eV at +5, 0.03 eV at +4, 0.02 eV at +3, 0.02 eV at +2, 0.02 eV at +1, 0.02 eV at 0, 0.02 eV at −1, 0.45 eV at −2 and 0.56 eV at −3.", "Of that relaxation, 0.39 eV is the correction for the cell's size, mostly for the ions' polarisation beyond it. The motion and its forces are only those within the cell. By the forces that set off that motion, the phonons' mean energy is 65 meV, and so the Huang–Rhys factor is 15. That makes the band 0.58 eV wide at half its height in the cold, and 0.63 eV at 300 K. The two states' parabolas cross 1.2 eV up, which is the classical barrier to capture without light. Any error in HSE06's gap passes into these energies. Stiff modes rule the phonons' mean energy, so the Huang–Rhys factor is a lower bound. This isn't the light of a transition within Ta's own d or f shells, which wasn't calculated. This hybrid's light, as it's calculated here, wasn't checked against measurement.", "Where Ta has a partly filled d or f shell, its levels are less sure, since its starting structures and spins come mostly from semilocal functionals, and a hybrid too can misplace such a shell. That near the conduction-band bottom, and at so high a charge, (−1/−3) may not lie in the gap at all, given the error of the correction for the cell's size. At a charge of +5 the correction for the cell's size is 2.2 eV. It takes the charge as a point, and hasn't been tested here at so high a charge, so what rests on that state is less sure than usual. The study stops at a charge of −3, though the defect may have room for more electrons. So a level may be missing where the Fermi level is high.", "HSE06 often makes so wide a gap too narrow, by a few tenths of an eV or, in the widest, by over 2 eV, so levels may lie further from one edge or both than is given, and one just inside the true gap may be missed."], "on DD-RSH-CAM": ["Our DFT code then relaxed the perfect cell and 13 of the defect's structures in DD-RSH-CAM, on the same lattice. The perfect cell's atoms moved by up to 0.02 Å, which gained 0.04 eV, and the defect's structures were given the same moves beforehand. The valence-band top and the gap of 6.84 eV are DD-RSH-CAM's by our DFT code for the crystal's own cell, whose atoms were relaxed likewise, but on a k-mesh and with its symmetry kept. That widened the gap by 0.09 eV. DD-RSH-CAM's share of exact exchange falls from 100% at short range to 22% at long range, which is the inverse of the crystal's electronic permittivity, and is half way between at 0.3 Å. Where a band edge is made of d levels whose shell isn't full, DD-RSH-CAM's gap can be far too wide: by 1 to 3 eV in the monoxides from MnO to NiO (Liu et al., 2020, J. Phys.: Condens. Matter 32, 015502). In our tests it is 0.7 eV too wide in TiO₂, whose shell is empty, and in LiCoO₂, whose cobalt has no moment, it is 6.5 eV where HSE06 gives 4.2.", "At each structure's end our DFT code searched for a lower electronic state, with the net spin free. The atoms were held in that search, so it can miss a state that is lower only once they have moved. For the states that count it found none more than 0.03 eV lower.", "At a charge of +3 the defect was also relaxed from the structure and spin that it has in HSE06, which gave no clearly lower state that it holds tightly. Last, this hybrid relaxed the defect straight from each supplied structure. At +5, −2 and −3 that gave the state that counts, whose gain on relaxing is from there.", "With r²SCAN, VASP also relaxed the states that are stable or nearly so in a larger supercell, of 144 atoms whose images lie 12.4 Å apart, and corrected them likewise. That changed their energies by +0.27 eV at +5, −0.09 eV at +4, −0.09 eV at +3, −0.05 eV at +2, −0.05 eV at +1, −0.04 eV at 0, −0.01 eV at −1, +0.07 eV at −2 and +0.11 eV at −3. DD-RSH-CAM wasn't run in that cell, and its energies at those charges are given the same changes. A still larger cell might move a level by up to as much again, either way. Any other charge takes the change of the nearest one that was repeated.", "It takes more than one electron at once (negative U), and there the charge −2 lies 0.11 eV higher.", "Counting from the valence-band top, the study from r²SCAN's energies, in HSE06's gap of 5.7 eV, has (+5/+4) at 2.47 eV; (+4/+3) at 2.98 eV; (+3/+2) at 3.25 eV; (+2/+1) at 4.00 eV; (+1/0) at 4.52 eV; (0/−1) at 4.91 eV; (−1/−3) at 5.48 eV. That puts (+5/+4) 3.21 eV, (+4/+3) 2.71 eV, (+3/+2) 2.43 eV, (+2/+1) 1.69 eV, (+1/0) 1.16 eV, (0/−1) 0.77 eV and (−1/−3) 0.21 eV below HSE06's conduction-band bottom.", "At a charge of +3, with two unpaired electrons and 51% of the atoms' spin on one Ta, it has 7 O at 2.01 to 2.34 Å. At a charge of +4, with one unpaired electron and 72% of the atoms' spin on one Ta and one Hf, it has 7 O at 1.94 to 2.32 Å. At a charge of +2, with one unpaired electron and 50% of the atoms' spin on one Ta, it has 7 O at 2.08 to 2.38 Å and 1 Hf at 2.53 Å. At a charge of +5, it has 5 O at 1.88 to 2.09 Å, and one Hf atom has moved 3.0 Å away from it. At a charge of +1, it has 7 O at 2.07 to 2.35 Å.", "The defect's own relaxation in DD-RSH-CAM gained 0.05 eV at +5, 0.06 eV at +4, 0.04 eV at +3, 0.04 eV at +2, 0.03 eV at +1, 0.03 eV at 0, 0.03 eV at −1, 0.46 eV at −2 and 0.56 eV at −3.", "At a charge of +5 the defect can capture an electron from the conduction-band bottom, which frees 3.70 eV. The atoms then rearrange, by 50.1 amu^½ Å in mass-weighted distance, and give 1.60 eV to phonons, so the emission peaks at 2.09 eV. That relaxation includes its change of +0.32 eV from the first supercell to the larger one in r²SCAN, since that cell changed the two charges' energies unequally. An atom moves by 1.5 Å or more, even to the nearest copy of the final structure. Any error in DD-RSH-CAM's gap passes into these energies. So this capture's relaxation may include a step from one well to another, which one pair of parabolas doesn't describe, and no phonon energy, Huang–Rhys factor, barrier or width is given. This isn't the light of a transition within Ta's own d or f shells, which wasn't calculated. This hybrid's light, as it's calculated here, wasn't checked against measurement. The guest has a host atom's site at a charge of +5 but not at +4, so the zero-phonon line and any relaxation energy include that rearrangement, which a capture may not bring about.", "Where Ta has a partly filled d or f shell, its levels are less sure, since its starting structures and spins come mostly from semilocal functionals, and a hybrid too can misplace such a shell. At a charge of +5 the correction for the cell's size is 2.2 eV. It takes the charge as a point, and hasn't been tested here at so high a charge, so what rests on that state is less sure than usual. The study stops at a charge of −3, though the defect may have room for more electrons. So a level may be missing where the Fermi level is high."]}, "run_times": ["HSE06 single point, with a search for lower states, in our DFT code (72 atoms): 380 s on 8 vCPUs (AMD EPYC).", "HSE06 relaxation, with a search for lower states, in our DFT code, 4 runs (72 to 73 atoms): 234 to 2,474 s each on 8 vCPUs (AMD EPYC, Intel Xeon).", "HSE06 band edges of the host in our DFT code (12 atoms): 18 s on 16 vCPUs (AMD EPYC).", "HSE06 relaxation of the host's own cell in our DFT code (12 atoms): 77 s on 8 vCPUs (AMD EPYC).", "HSE06 band edges of the host in our DFT code (12 atoms): 34 s on 8 vCPUs (AMD EPYC).", "HSE06 relaxation, with a search for lower states, in our DFT code, 9 runs (73 atoms): 22 to 70 s each on one H200.", "DD-RSH-CAM single point, with a search for lower states, in our DFT code (72 atoms): 658 s on 8 vCPUs (AMD EPYC).", "DD-RSH-CAM relaxation, with a search for lower states, in our DFT code, 3 runs (72 to 73 atoms): 457 to 2,351 s each on 8 vCPUs (AMD EPYC).", "DD-RSH-CAM band edges of the host in our DFT code (12 atoms): 44 s on 16 vCPUs (AMD EPYC).", "DD-RSH-CAM relaxation of the host's own cell in our DFT code (12 atoms): 110 s on 8 vCPUs (AMD EPYC).", "DD-RSH-CAM band edges of the host in our DFT code (12 atoms): 155 s on 8 vCPUs (Intel Xeon).", "DD-RSH-CAM relaxation, with a search for lower states, in our DFT code, 10 runs (73 atoms): 36 to 120 s each on one H200.", "HSE06 relaxation, with a search for lower states, in our DFT code (73 atoms): 19 s on one H100.", "HSE06 single point, with a search for lower states, in our DFT code (73 atoms): 20 s on one H200.", "DD-RSH-CAM relaxation, with a search for lower states, in our DFT code (73 atoms): 32 s on one H100.", "DD-RSH-CAM single point, with a search for lower states, in our DFT code (73 atoms): 31 s on one H100.", "HSE06 single point of a reference in our DFT code (1 atoms): 27 s on 8 vCPUs (AMD EPYC).", "r²SCAN single point, with a search for lower states, in our DFT code, 9 runs (72 to 73 atoms): 57 to 478 s each on 8 vCPUs (AMD EPYC, AMD EPYC 9755, Intel Xeon).", "r²SCAN single point of a reference in our DFT code (1 atoms): 4 s on 8 vCPUs (AMD EPYC).", "G₀W₀ of the host in our DFT code (12 atoms): 7 s on 32 vCPUs (AMD EPYC).", "G₀W₀ of a doped supercell in our DFT code, 3 runs (73 atoms): 106 to 124 s each on 16 vCPUs (AMD EPYC, AMD EPYC 9755)."]}